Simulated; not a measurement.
{"formula": "CdCr2Se4", "space_group": "Fd-3m", "property": "band gap and magnetic moments under pressure", "method": {"name": "r²SCAN, from cells of slightly less and more volume with the shape and atoms relaxed, at 0 K", "program": "dft", "known_error": "In our tests of r²SCAN on nine mostly stiff crystals without moments, the gap's dE/d ln V was on average 1.0 eV from the measured one and its dE/dP 7 meV per GPa, though a soft crystal's error per GPa can be many times that, and those tests say nothing of a magnet's slopes."}, "notes": ["The remaining notes are on the crystal's structure and ground state.", "r²SCAN can choose the wrong magnetic order, or give one to a crystal that really has none."], "caution": "The crystal's structure or ground state is in some doubt; see the notes after the results.", "values": {"gap_slope_with_pressure_meV_per_GPa": 25.6, "gap_slope_with_log_volume_eV": -1.88, "least_direct_gap_slope_with_log_volume_eV": 2.21, "log_moment_slope_with_log_volume": 0.46, "hydrostatic_bulk_modulus_GPa": 73.2}, "measured": ["The measured bulk modulus is 81 GPa, at 300 K, by x-ray diffraction under pressure, on a powder (Efthimiopoulos et al., Physical Review B, 2016).", "A bulk modulus that is fitted to volumes under pressure depends on how fast the fit lets it rise with pressure, and can be off by several per cent. At room temperature it also tends to lie below its value at 0 K.", "Measured: bulk modulus 81 GPa (powder, 300 K, synchrotron XRD in helium)."], "structure": {"origin_choice": 2, "cell": {"a": 10.81}, "sites": [["Cd", "8a", 0.125, 0.125, 0.125], ["Cr", "16d", 0.5, 0.5, 0.5], ["Se", "32e", 0.2646, 0.2646, 0.2646]], "relaxed_in": "r²SCAN", "starting_structure": "a measured one from the Crystallography Open Database"}, "ground_state": {"method": "r²SCAN", "program": "dft", "energy_above_hull_meV_per_atom": 0, "band_gap_eV": 0.88, "magnetic_order": "ferromagnetic"}, "notes_on_the_results": {"notes": ["With 2% less and more volume (steps of 0.02 in ln V), and the shape and atoms relaxed, in the same magnetic order, the pressure changes by +1.53 and −1.40 GPa, which is a bulk modulus of 73.2 GPa.", "The r²SCAN gap changes by +37 meV when squeezed and by −38 meV when stretched, so dE/d ln V is −1.88 eV and dE/dP is 25.6 meV per GPa.", "The least direct gap changes by −47 meV when squeezed and by +41 meV when stretched, so its dE/d ln V is 2.21 eV and its dE/dP is −30.2 meV per GPa.", "The integral of the spin density's size, which is 1.03 μB per atom, changes by −0.91% when squeezed and by +0.94% when stretched, so d ln m/d ln V is 0.46. The net moment doesn't change.", "The remaining notes are on the crystal's structure and ground state.", "Without a U, the gap in r²SCAN of a compound with moments on an open d shell can be several times too narrow."]}, "run_times": {"this_property": ["r²SCAN relaxation in a fixed cell, 3 runs (14 atoms, 5×5×5 k-mesh, spin-polarised): from 11 s (1 step) to 20 s (3 steps) on 16 vCPUs (AMD EPYC), summing to 46 s.", "r²SCAN single point with band energies, 3 runs (14 atoms, 5×5×5 k-mesh, bands at 10 k-points, spin-polarised): 28 to 30 s each on 4 vCPUs (AMD EPYC), summing to 88 s.", "Together these used 18 vCPU-minutes."]}}